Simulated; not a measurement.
{"formula": "Sr2Ti6O11N2", "space_group": "Cm", "property": "relaxed structure and formation energy", "method": {"name": "r²SCAN", "program": "dft", "known_error": "On oxides and halides in our tests, it missed measured formation enthalpies by 0.07 eV per atom and volumes by 1% on average. Its competing phases and elements may have used any of our builds. Put on one zero, their energies agreed within 0.13 meV per atom in nine of ten, but about one magnetic run in fifty ended in another state."}, "notes": ["A learned potential took the relaxation's first steps, and DFT finished it. No distortion of lower symmetry was looked for, except any that an order of spins or orbitals brings, so the crystal may be unstable against one.", "The hull is built from a list of measured and predicted phases of these elements, in the same method. Most of those were relaxed by a learned potential and then loosely by DFT, which in a few left the potential's cell as it was.", "In our tests the cohesive energies of 22 transition metals missed by 0.4 eV per atom on average, and a compound carries its elements' errors in proportion.", "A label such as Sr1 counts that element's sites, in the structure's order.", "The relaxed crystal is itself among the listed phases, one from the Materials Project.", "The gap in r²SCAN is typically 20 to 30% too narrow, by our tests."], "values": {"formation_energy_eV_per_atom": -3.063, "energy_above_hull_meV_per_atom": 54, "cohesive_energy_eV_per_atom": 6.52, "band_gap_eV": 2.24, "gap_is_direct": false, "least_direct_gap_eV": 2.42, "density_g_per_cm3": 4.22, "volume_Å3_per_atom": 12.49, "magnetic_order": "none", "dimensions_of_bonding": 3, "is_polar": true, "nearest_neighbours_Å": {"Ti–O": 1.74, "Ti–N": 1.85, "Sr–O": 2.56}, "neighbours": {"Sr1": "10 O at 2.56 to 3.15 Å [1 more O at 3.31 Å]", "Sr2": "5 O (2 at 2.60, 2 at 2.66 and 1 at 3.01 Å) and 2 N at 2.63 Å [4 more O at 3.32 to 3.41 Å]", "Ti1 and Ti4": "6 O at 1.74 to 2.25 Å [TiO₆ octahedron, uneven bonds, angles 77 to 109°]", "Ti2": "3 O (1 at 1.87, 1 at 2.24 and 1 at 2.36 Å) and 3 N (1 at 1.87 and 2 at 2.01 Å) [TiO₃N₃ octahedron, uneven bonds, angles 76 to 110°]", "Ti3 and Ti6": "1 N at 1.85 to 1.91 Å and 5 O at 1.88 to 2.16 Å [TiNO₅ octahedron, uneven bonds, angles 79 to 100°]", "Ti5": "5 O (4 at 1.82 to 1.98 and 1 at 2.29 Å) and 1 N at 2.15 Å [TiO₅N octahedron, uneven bonds, angles 78 to 106°]", "O1 and O11": "3 Ti at 1.94 to 2.08 Å and 1 Sr at 3.04 to 3.15 Å", "O2 and O10": "4 Ti at 1.96 to 2.29 Å", "O3": "4 Ti (2 at 1.92, 1 at 2.13 and 1 at 2.36 Å) and 1 Sr at 3.01 Å", "O4 and O9": "2 Ti (1 at 1.74 to 1.81 and 1 at 2.05 to 2.16 Å) (155 to 165° apart) and 2 Sr at 2.66 to 2.76 Å", "O5 and O8": "2 Ti at 1.84 to 2.03 Å (100 to 108° apart) and 2 Sr at 2.60 to 2.84 Å", "O6": "2 Ti at 1.86 and 1.88 Å (161° apart) and 2 Sr at 2.81 Å", "O7": "2 Ti at 1.82 and 2.25 Å (105° apart) and 2 Sr at 2.56 Å", "N1": "2 Ti at 1.85 and 1.87 Å (107° apart) and 2 Sr at 2.63 Å", "N2": "4 Ti (1 at 1.91, 2 at 2.01 and 1 at 2.15 Å)"}, "shortest_distances_of_other_pairs_Å": {"Ti–Ti": 2.97, "Sr–Ti": 3.4, "Sr–Sr": 3.82}, "lowest_mixture_of_other_formulas": [{"formula": "SrTiO3", "space_group": "I4/mcm", "share_of_atoms": 0.476, "formation_energy_eV_per_atom": -3.454, "structure_is_from": "the Materials Project"}, {"formula": "TiO2", "space_group": "I4_1/amd", "share_of_atoms": 0.357, "formation_energy_eV_per_atom": -3.326, "structure_is_from": "the Materials Project"}, {"formula": "Ti8N9", "space_group": "P-1", "share_of_atoms": 0.152, "formation_energy_eV_per_atom": -1.872, "structure_is_from": "our own calculations"}, {"formula": "N2", "space_group": "Pa-3", "share_of_atoms": 0.015, "formation_energy_eV_per_atom": -0.016, "structure_is_from": "the Materials Project"}], "energy_above_that_mixture_meV_per_atom": 54}, "structure": {"cell": {"a": 15.051, "b": 3.821, "c": 9.236, "beta": 98.98}, "sites": [["Sr", "2a", 0, 0, 0], ["Sr", "2a", 0.0978, 0, 0.5327], ["Ti", "2a", 0.3113, 0, 0.0125], ["Ti", "2a", 0.3771, 0, 0.3448], ["Ti", "2a", 0.4307, 0, 0.6711], ["Ti", "2a", 0.6646, 0, 0.8634], ["Ti", "2a", 0.7094, 0, 0.2189], ["Ti", "2a", 0.7853, 0, 0.5352], ["O", "2a", 0.1816, 0, 0.894], ["O", "2a", 0.2415, 0, 0.2054], ["O", "2a", 0.2988, 0, 0.5475], ["O", "2a", 0.3793, 0, 0.8766], ["O", "2a", 0.4158, 0, 0.1619], ["O", "2a", 0.5414, 0, 0.7978], ["O", "2a", 0.6109, 0, 0.0771], ["O", "2a", 0.6673, 0, 0.3951], ["O", "2a", 0.6959, 0, 0.6821], ["O", "2a", 0.7819, 0, 0.0191], ["O", "2a", 0.9015, 0, 0.6734], ["N", "2a", 0.4759, 0, 0.4955], ["N", "2a", 0.8376, 0, 0.3599]], "relaxed_in": "r²SCAN", "before_relaxation": {"source": "a calculated one from the Alexandria database", "space_group": "Cm", "cell": {"a": 15.204, "b": 3.844, "c": 9.379, "beta": 99.49}, "sites": [["Sr", "2a", 0, 0, 0], ["Sr", "2a", 0.0963, 0, 0.5299], ["Ti", "2a", 0.3106, 0, 0.0164], ["Ti", "2a", 0.3757, 0, 0.3476], ["Ti", "2a", 0.4299, 0, 0.6735], ["Ti", "2a", 0.6642, 0, 0.8615], ["Ti", "2a", 0.7073, 0, 0.2194], ["Ti", "2a", 0.7845, 0, 0.5341], ["O", "2a", 0.1803, 0, 0.8965], ["O", "2a", 0.2405, 0, 0.2088], ["O", "2a", 0.2969, 0, 0.5508], ["O", "2a", 0.3786, 0, 0.8823], ["O", "2a", 0.4144, 0, 0.1675], ["O", "2a", 0.5401, 0, 0.8021], ["O", "2a", 0.6074, 0, 0.0842], ["O", "2a", 0.6664, 0, 0.3963], ["O", "2a", 0.6928, 0, 0.6825], ["O", "2a", 0.7796, 0, 0.0221], ["O", "2a", 0.9005, 0, 0.6763], ["N", "2a", 0.4746, 0, 0.4997], ["N", "2a", 0.8374, 0, 0.3642]]}}, "notes_on_the_results": {"notes": ["Through its 10 O, Sr1 shares faces with 2 Sr and 4 Ti, edges with 2 Ti, and corners with 6 Ti. Through its 5 O and 2 N, Sr2 shares faces with 2 Sr and 2 Ti, and corners with 10 Ti. Through its 3 to 6 O and 0 to 3 N, each Ti shares faces with 0 to 2 Sr, edges with 0 to 2 Sr and 3 to 6 Ti, and corners with 1 to 5 Sr and 2 to 4 Ti (Ti–O/N–Ti 143 to 167°).", "The formation energy is relative to fcc Sr (ferromagnetic in r²SCAN, unlike the real metal; the moments lower that metal by about 8 meV per Sr atom), ω-Ti (lower in r²SCAN than its usual form), O₂ molecules and N₂ molecules.", "Another structure of this formula, one from the Materials Project in space group Cm too but with its atoms arranged differently, lies 16 meV per atom below the crystal. That structure has a formation energy of −3.079 eV per atom and 12.4 Å³ per atom, and is listed with 21 atoms in its primitive cell. On its own mesh of k-points, that structure's gap is 2.2 eV in r²SCAN.", "The TiO₂ in the mixture lies 14 meV per atom below its usual form, which is in space group P4_2/mnm (COD 9001681).", "No moments survive from a start with parallel spins.", "The band gap is indirect, from the zone-boundary point k = (0.5, 0.5, 0) to Γ. The least direct gap lies at Γ. Here k is in the reciprocal axes of the conventional cell."]}, "run_times": {"relaxation_and_ground_state": ["The learned potential PET-MAD, first guess at the structure, which DFT may not use (21 atoms): 16 s on 4 vCPUs (AMD EPYC).", "r²SCAN single point (21 atoms, 36 k-points, spin-polarised): 22 s on 4 vCPUs (AMD EPYC).", "r²SCAN single point (21 atoms, 150 k-points): 14 s on 16 vCPUs (AMD EPYC).", "r²SCAN relaxation (21 atoms, 36 k-points, 8 steps): 14 s on 16 vCPUs (AMD EPYC).", "r²SCAN single point with band energies (21 atoms, 36 k-points, bands at 89 k-points): 21 s on 16 vCPUs (AMD EPYC).", "r²SCAN single point with band energies (21 atoms, 36 k-points, bands at 27 k-points): 15 s on 4 vCPUs (AMD EPYC).", "Together these used 17 vCPU-minutes."]}}